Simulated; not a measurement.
{"formula": "Ba3Ca2Au4Zn2", "space_group": "P-3m1", "property": "Bader charges", "method": {"name": "r²SCAN, with Bader's analysis of the density", "program": "our DFT code", "known_error": "In our tests on over 100 crystals, our DFT code's and VASP's mean charges of an element differed by 0.01 e in the median, and by about 0.3 e at most, in perchlorates, where our DFT code's match a calculation with all the electrons."}, "notes": ["Sites are numbered by element in the order of the structure's list, and are given only where an element's atoms differ by 0.05 e or more.", "A Bader charge is not an oxidation state: in a salt it's usually smaller, and in an alloy it also counts how the atoms share the space.", "Our own script averages the atoms' charges, and gives any maximum of the density on a bond between two like atoms of a non-metal or metalloid to those atoms.", "Electrons between the atoms, as in an electride, count as an atom's unless the density has a maximum there.", "The values leave out spin–orbit coupling."], "structure": {"cell": {"a": 4.731, "c": 17.209}, "sites": [["Ba", "1a", 0, 0, 0], ["Ba", "2c", 0, 0, 0.2531], ["Ca", "2d", "1/3", "2/3", 0.435], ["Au", "2d", "1/3", "2/3", 0.1283], ["Au", "2d", "1/3", "2/3", 0.6236], ["Zn", "2d", "1/3", "2/3", 0.8726]], "relaxed_in": "r²SCAN", "starting_structure": "a calculated one from the Alexandria database"}, "values": {"mean_charges_e": {"Ba": 1.26, "Ca": 1.27, "Au": -1.53, "Zn": -0.1}, "charges_of_unlike_sites_e": {"Au1": -1.19, "Au2": -1.86}, "mean_basin_volumes_Å3": {"Ba": 28.8, "Ca": 17.6, "Au": 41.7, "Zn": 22.6}}, "ground_state": {"method": "r²SCAN", "program": "our DFT code", "energy_above_hull_meV_per_atom": 61, "magnetic_order": "none"}, "run_times": {"this_property": ["Our DFT code, r²SCAN single point with Bader charges (11 atoms, 324 k-points): 32 s on 4 vCPUs (AMD EPYC)."]}}